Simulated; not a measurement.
{"formula": "Hf3GeO8", "space_group": "P-43m", "property": "point defect", "of": {"defect": "interstitial Ge"}, "method": {"name": "r²SCAN supercell at one k-point, searched from several starting structures in PBEsol, relaxed in VASP, given its energies by single points in our DFT code, corrected for its size, and set against HSE06's band edges", "program": "VASP 6.6.1 for the supercells' structures, with our DFT code for their energies, our DFT code for the band edges and the permittivity, and pydefect 0.10.1 for the correction", "known_error": "This sort of defect wasn't checked systematically, but donors' levels deeper than 0.1 eV were 0.4 eV from measured ones on average, and anion vacancies' 0.6 eV; formation energies were 0.5 eV off for Schottky and Frenkel pairs, nearly all in halides, and a like calculation of neutral oxygen vacancies was 0.8 eV off. All those tests but the oxygen vacancies' had VASP's energies for the supercells, and not our DFT code's. The cells weren't relaxed again in our DFT code, which would usually change the energies only slightly. A capture's relaxation and emission peak are more sensitive to that."}, "notes": ["The remaining notes are on the crystal's structure and ground state.", "The gap in r²SCAN is typically 20 to 30% too narrow, by our tests."], "caution": "Some of these results are doubtful; see the notes after them.", "values": {"host_band_gap_eV": 6.1, "stable_charges": [4, 2, 0, -1, -2], "transition_levels": [{"charges": "+4/+2", "above_valence_band_eV": 3.3, "below_conduction_band_eV": 2.8}, {"charges": "+2/0", "above_valence_band_eV": 3.71, "below_conduction_band_eV": 2.39}, {"charges": "0/-1", "above_valence_band_eV": 3.89, "below_conduction_band_eV": 2.21}, {"charges": "-1/-2", "above_valence_band_eV": 4.19, "below_conduction_band_eV": 1.92}], "formation_energy_with_fermi_level_at_valence_band_top_eV": {"+4": -6.03, "+2": 0.57, "+1": 4.87, "0": 8.0, "-1": 11.89, "-2": 16.07}, "formation_energy_with_fermi_level_in_mid_gap_eV": 6.18, "growth_for_these_energies": {"favours_the_defect": "most", "chemical_potentials_from_elements_at_0_K_eV": {"Ge": 0.0}, "in_equilibrium_with": ["the phases into which the crystal would decompose, in its place", "elemental Ge"]}, "opposite_growth": {"chemical_potentials_from_elements_at_0_K_eV": {"Ge": -3.36}, "in_equilibrium_with": ["the phases into which the crystal would decompose, in its place", "O₂ gas at 1000 K and 1 bar", "solid HfO₂ from the Materials Project", "solid HfGeO₄ from the Materials Project"], "adds_to_formation_energy_eV": 3.36}, "unpaired_electrons": {"+4": 0, "+2": 0, "0": 0, "-1": 1, "-2": 0}, "capture_of_a_carrier": {"charge_before": -1, "captures": "hole", "zero_phonon_line_eV": 3.89, "relaxation_energy_eV": 1.3, "mean_phonon_energy_meV": null, "huang_rhys_factor": null, "classical_barrier_to_nonradiative_capture_eV": null, "emission_peak_if_radiative_eV": 2.59, "emission_width_at_300_K_eV": 0.68}}, "structure": {"cell": {"a": 5.036}, "sites": [["Hf", "3c", 0, 0.5, 0.5], ["Ge", "1a", 0, 0, 0], ["O", "4e", 0.2043, 0.2043, 0.2043], ["O", "4e", 0.6997, 0.6997, 0.6997]], "relaxed_in": "r²SCAN", "starting_structure": "a calculated one from the Alexandria database"}, "ground_state": {"method": "r²SCAN", "program": "our DFT code", "energy_above_hull_meV_per_atom": 13, "magnetic_order": "none"}, "notes_on_the_results": {"notes": ["Charges from +4 to −2 were calculated, in a supercell of 96 atoms whose images lie 10.1 Å apart. There, at one mean-value k-point, away from Γ, VASP relaxed 26 defect structures with PBEsol, and then, with r²SCAN, the best at each charge that the defect held. A relaxation stops, often at its first step in the second functional, once it is predicted to gain under 4 meV more in the first or 8 meV in the second, and that gain is counted. One that runs out of steps may have up to 50 meV left. The size correction (after Kumagai and Oba) uses a static permittivity of 19.7.", "Aligned by the mean electrostatic potential, HSE06's valence-band top lies 0.74 eV below r²SCAN's, and its conduction-band bottom 0.50 eV above r²SCAN's, whose gap is 4.86 eV with the supercell's settings. These values leave out spin–orbit coupling, which hardly changes the ground state's gap. Unless it is said below, a deep level stays put while those edges move, so its depth changes by that edge's shift.", "The formation energies and levels are from single points in our DFT code with r²SCAN, at the same k-point, on the structures that VASP relaxed: the perfect cell's and the defect's at charges of +4, +3, +2, +1, 0, −1 and −2. The elements' energies are our DFT code's too, as the chemical potentials are. The structures, the spins, the orbitals that decide which states count and the relaxation that follows a capture are VASP's. So are r²SCAN's own gap and band edges above, and the energy by which the perfect crystal traps a carrier, which therefore compares only roughly with the energies here.", "The level (+4/+2) takes more than one electron at once (negative U), and there the charge +3 lies 1.00 eV higher. The level (+2/0) takes more than one electron at once (negative U), and there the charge +1 lies 0.58 eV higher.", "At a charge of +2, it has 3 O at 1.88 to 2.10 Å. At a charge of +4, it has 4 O at 1.74 Å. At a charge of 0, it has 4 O at 1.85 to 2.13 Å and 1 Ge at 2.20 Å, and one Ge atom has moved 0.7 Å away from it. At a charge of −1, with one unpaired electron and 40% of the atoms' spin on one Ge, it has 1 O at 1.84 Å and 1 Ge at 2.16 Å, and one O atom has moved 1.6 Å away from it. At a charge of −2, it has 1 O at 1.87 Å and 1 Ge at 2.15 Å, and one O atom has moved 1.6 Å away from it.", "These energies put the crystal 13 meV per atom above its competing phases of other formulas, which is within the functional's error, so it is taken as level with them, which narrows the chemical potentials' range or fixes them.", "At a charge of −1 the defect can capture a hole from the valence-band top, which frees 3.89 eV. The atoms then rearrange, by 16.0 amu^½ Å in mass-weighted distance, and give 1.30 eV to phonons, so the emission peaks at 2.59 eV. Of that relaxation, 0.31 eV is the correction for the cell's size, mostly for the ions' polarisation beyond it. The motion and its forces are only those within the cell. An atom moves by 1.5 Å or more, so that distance is too long if a like site lies nearer. By the forces that set off that motion, the phonons' mean energy is 46 meV, and so the Huang–Rhys factor is 28. That makes the band 0.58 eV wide at half its height in the cold, and 0.68 eV at 300 K. The two states' parabolas cross 1.3 eV up, which is the classical barrier to capture without light. Any error in HSE06's gap passes into these energies. One pair of parabolas doesn't describe so long a move, so the phonons' energy, the Huang–Rhys factor and the barrier can't be trusted. The hole is taken from its band's edge, though by this method it first traps itself in this crystal, by 0.71 eV, which would lower the zero-phonon line by as much. In our tests in GaN, this method's emission peaks were 0.15 to 0.9 eV too low.", "With the Fermi level at the valence-band top, the formation energy is −1.73 eV at a charge of +3. By these runs that charge is never stable.", "O₂ is taken as no richer than at 1000 K and 1 bar, and all else is at 0 K. With the Fermi level less than 1.51 eV above the valence-band top its energy is below zero, so it would form until it had pushed the Fermi level back.", "The size correction reaches 1.9 eV, so the energy at a charge of +4 is less sure. Each charge's spin was chosen at a k-point that splits degenerate levels, and in PBEsol unless another came close there, so a higher one may be the true one. Only its likeliest places were calculated, so a lower one may have been missed. Only the nearest neighbours are listed, so longer bonds may be left out. HSE06 often makes so wide a gap too narrow, by a few tenths of an eV or, in the widest, by over 2 eV, so levels may lie further from one edge or both than is given, and one just inside the true gap may be missed. The edges' error also passes into the formation energies of charged states, and of those with a shallow or localised carrier.", "Another form of this crystal is 1 meV per atom lower, so this one may be unstable to a distortion that this supercell can't hold."]}, "run_times": {"this_property": ["Our DFT code, r²SCAN single point, 9 runs: from 7 s (12 atoms, 5×5×5 k-mesh) to 98 s (97 atoms, 1 k-point, spin-polarised, charged cell) on 4 vCPUs, summing to 9.0 min.", "Our DFT code, HSE06 single point with band energies (12 atoms, 54 k-points, bands at 1 k-point): 20 s on 16 vCPUs (AMD EPYC).", "Our DFT code, r²SCAN single point with band energies (12 atoms, 128 k-points, bands at 4 k-points): 7 s on 4 vCPUs (AMD EPYC).", "Our DFT code, r²SCAN DFPT Γ-point phonons, permittivity and Born charges with their ground state (12 atoms, 5×5×5 k-mesh, further k-points of its own for the field's response): 22 s on 16 vCPUs (AMD EPYC).", "pydefect, finite-size charge corrections, 28 runs: 2 to 4 s each on 4 vCPUs (AMD EPYC), summing to 89 s.", "Its runs, timed or not, include those on the perfect crystal, and any on an element, but not those behind its hull of competing phases."]}}